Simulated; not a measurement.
{"formula": "Cs2AcPuO6", "space_group": "Fm-3m", "property": "vacancy", "of": {"defect": "Pu vacancy", "charge": 0}, "method": {"name": "r²SCAN supercell, relaxed in a fixed cell", "program": "dft", "known_error": "In 25 pure metals the vacancy's energy was 0.3 eV from the measured one on average and up to 1.1 eV off, and five vacancies other than O's in compounds with a gap were 0.2 to 1.1 eV too low; no alloy or metallic compound was checked, and of magnetic compounds only two oxides, whose O vacancies were 0.3 and 0.9 eV too high."}, "notes": ["Only the neutral defect was calculated, though in a crystal with a gap a charged one may cost less.", "The values leave out spin–orbit coupling.", "The remaining notes are on the crystal's structure and ground state.", "A partly filled 5f shell has several states in r²SCAN, and a calculation can end in one that is up to 0.1 eV per atom above the lowest, with another gap and another ranking of the magnetic orders.", "r²SCAN puts the filled 5f levels of plutonium too high and the empty ones too low, so the real gap may be much wider than r²SCAN's, as it was by 1.5 to 2 eV in our tests of three dioxides.", "With spin–orbit coupling a gap in r²SCAN is usually too narrow, so it needn't be nearer the real one than the gap without.", "r²SCAN can choose the wrong magnetic order, or give one to a crystal that really has none."], "caution": "The crystal's structure or ground state is in some doubt; see the notes after the results.", "values": {"formation_energy_with_its_atom_put_in_its_element_eV": null, "element_as": null, "change_of_net_moment_muB": null}, "structure": {"cell": {"a": 9.061}, "sites": [["Cs", "8c", 0.25, 0.25, 0.25], ["Ac", "4a", 0, 0, 0], ["Pu", "4b", 0.5, 0.5, 0.5], ["O", "24e", 0.2773, 0, 0]], "relaxed_in": "r²SCAN", "starting_structure": "a calculated one from the Alexandria database"}, "ground_state": {"method": "r²SCAN", "program": "dft", "energy_above_hull_meV_per_atom": 0, "magnetic_order": "antiferromagnetic"}, "notes_on_the_results": {"notes": ["Its energy isn't settled. It changes the moments of atoms over 5.2 Å away by up to 0.5 μB, so the supercell has left the crystal's magnetic state. In a supercell of 60 atoms that repeats every 11.1 Å, the calculation gave 16.61 eV for the vacancy, against distorted δ-Pu (space group I4/mmm, not its usual form, antiferromagnetic in r²SCAN, unlike the real metal). The cell's net moment changed by 2.00 μB. A lone vacancy's energy in this crystal may be very different, so nothing here counts as a value. A learned potential (PET-OMat) gave DFT its first guess. Two further starting structures for DFT had a new bond between two of the vacancy's anions, or one anion moved into the empty site. Those gave no clearly lower form.", "The remaining notes are on the crystal's structure and ground state.", "The ground state's moments on plutonium are the spins alone, without the orbital moments that spin–orbit coupling brings. The real moments on plutonium, and their order, may be quite different, or they may vanish."]}, "run_times": {"this_property": ["The learned potential PET-OMat, relaxations of a supercell with a vacancy (59 atoms, 1 defect position): 53 s on 16 vCPUs (AMD EPYC).", "r²SCAN relaxation in a fixed cell, 5 runs (5 k-points, spin-polarised): from 4.5 min (60 atoms, 5 steps) to 37 min (59 atoms, 13 steps) on 16 vCPUs, summing to 84 min.", "r²SCAN single point, 4 runs (59 atoms, spin-polarised): from 92 s (5 k-points) to 10 min (20 k-points) on 16 vCPUs (Intel Xeon), summing to 20 min.", "r²SCAN single point, 2 runs (20 atoms, spin-polarised): 39 s (15 k-points) and 81 s (60 k-points) on 4 vCPUs (Intel Xeon).", "Together these used 28 vCPU-hours.", "Its runs, timed or not, include those on the perfect crystal, but not any shared ones behind its element's energy."]}}